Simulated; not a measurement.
{"formula": "Na3POSe3", "space_group": "Cmc2_1", "property": "refractive index and optical absorption", "method": {"name": "r²SCAN by independent particles, moved to HSE06's gap, without excitons, local fields, phonons or spin–orbit coupling", "program": "dft", "known_error": "In our tests on 54 crystals with direct gaps over 1.2 eV, it missed the refractive index measured below the gap by 3% on average, while Abbe numbers were about a quarter too high, and absorption near the edge was often only half the measured."}, "notes": ["Local fields, which are strong in a molecule or a molecular ion, would lower the index most along its bonds, and can halve the birefringence.", "The onsets share the error of HSE06's gap. In our tests on 150 semiconductors to which it gave 1 to 4 eV, HSE06 missed the measured gap by 0.3 eV on average, and was up to about 1 eV too narrow in ionic ones.", "The remaining notes are on the crystal's structure and ground state.", "The gap in r²SCAN is typically 20 to 30% too narrow, by our tests."], "structure": {"cell": {"a": 9.845, "b": 12.169, "c": 6.077}, "sites": [["Na", "4a", 0, 0.1454, 0], ["Na", "8b", 0.2001, 0.3844, 0.0728], ["P", "4a", 0, 0.2939, 0.4425], ["O", "4a", 0, 0.3083, 0.1921], ["Se", "4a", 0, 0.1144, 0.5181], ["Se", "8b", 0.1854, 0.367, 0.5848]], "relaxed_in": "r²SCAN", "starting_structure": "a guess, made by putting other elements into another crystal's structure, and relaxing or resizing it with learned potentials"}, "values": {"refractive_index_at_long_wavelengths": 2.03, "electronic_permittivity": 4.14, "refractive_index_at_589_nm": 2.13, "refractive_index_at_589_nm_by_polarisation": {"along a": 2.22, "along b": 2.18, "along c": 1.96}, "birefringence_at_long_wavelengths": 0.212, "birefringence_at_589_nm": 0.263, "abbe_number": 14, "onset_of_direct_absorption_at_1_per_μm_eV": 3.29, "onset_above_band_gap_eV": 0.29, "onset_of_direct_absorption_at_10_per_μm_eV": 3.7, "direct_absorption_at_589_nm_per_μm": 0, "efficiency_of_an_ideal_solar_cell_0.5_μm_thick_by_direct_absorption_percent": 2.2}, "ground_state": {"method": "r²SCAN", "program": "dft", "energy_above_hull_meV_per_atom": 0, "magnetic_order": "none"}, "notes_on_the_results": {"notes": ["Every transition is moved up by 0.54 eV, which makes the least direct gap 3.00 eV, as in HSE06. That is also its band gap.", "The transition across r²SCAN's least direct gap, at Γ, is forbidden or nearly so: its Kane energy 2|p|²/m is under 0.01 eV. The first transition at that point whose mean Kane energy is 1 eV or more lies 0.32 eV higher.", "Some polarisation reaches 1 per μm at 3.26 eV, and at 3.48 eV all of them do, a spread of 0.22 eV. By axis, it is first reached at 3.26 eV along a, 3.33 eV along b and 3.48 eV along c.", "Up to 10 eV, the mean ε₂, smoothed by 0.1 eV, has peaks of 2.2 at 4.0 eV, 7.6 at 6.1 eV and 6.1 at 8.6 eV.", "Sunlight (AM1.5G) offers 1.9 mA/cm² above the band gap of 3.00 eV, of which a film 500 nm thick on a mirror, with no reflection at its front, absorbs 0.9. With only the radiative loss of a perfect absorber with that gap, a film's efficiency would be 2.2%."]}, "run_times": {"this_property": ["HSE06 single point with band energies (16 atoms, 36 k-points, bands at 4 k-points): 30 s on 16 vCPUs (Intel Xeon).", "r²SCAN single point with independent-particle optics (16 atoms, 54 k-points, 154 bands, k·p interpolation between the k-points): 2.9 min on 4 vCPUs (Intel Xeon).", "r²SCAN single point with independent-particle optics (16 atoms, 54 k-points, 1 k-point for the optics, 28 empty bands): 70 s on 4 vCPUs (Intel Xeon).", "Together these used 24 vCPU-minutes."]}}